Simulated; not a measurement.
{"material": "amorphous Al₀.₉Y₀.₁O₁.₅ on 4H-SiC", "family": "amorphous insulators on GaN and silicon carbide", "design": {"channel": "4H-SiC", "host": "Al", "guest": "Y", "share": 0.1, "nitrogen": 0}, "what": "one periodic stack of amorphous Al₀.₉Y₀.₁O₁.₅ and 4H-SiC(0001), with two interfaces", "formula": "Al40Y4C120H24O78Si120", "method": "Quenched from the melt with the learned potential PET-MAD, and partly relaxed in r²SCAN with the channel's inner planes held. The barriers use this stack's line-up, HSE06 edges for the channel, and dielectric-dependent PBE0 edges for the vibrating glass. The channel is two mirrored halves, whose backs are capped with hydrogen and face each other across a gap.", "check_against_measurements": {"summary": "Barriers for holes were compared with 18 photoemission values from three groups, mostly of simple oxides on GaN. A change of insulator within one group's values was 0.63 eV off, against 1.03 eV for predicting no change, but among the metal oxides alone it was hardly better than predicting no change. Barriers for electrons failed the same check (1.6 eV off, no better than no change), and oxynitrides, the interface's own dipole and the other properties are unchecked.", "properties": {"barrier for holes": {"bar": "missed, with an error in a change of 0.63 eV, where 0.5 was allowed and predicting no change gives 1.03", "least_change_taken_as_resolved": "0.65 eV"}}, "failed": {"barrier for electrons": "an error in a change of 1.63 eV, against a bar of 0.50 and 1.60 for predicting no change"}}, "known_limit": "Against 12 measured cases on GaN and SiC, ten of this method's conduction edges were within about 0.8 eV, as often high as low. MgO's was about 3 eV too low, and that of an oxide of Al and Ti 1.5 eV too high. So a change in the barrier for electrons between insulators was no better than predicting none.", "caveats": ["By our own rule, a cell is partly crystallised if its cations' strongest Bragg peak is over half a perfect crystal's. Glassy ones have 0.15 to 0.4 of it, and some lie between.", "The hybrid's gaps of these glasses can miss those of real films by about 2 eV either way. Silica's is 9.9 eV against a measured 8.9 (Afanas'ev and Stesmans, 2000), and MgO's barriers on GaN are 2.3 eV for holes and 0.1 for electrons, against a measured 1.2 and 2.8 (Supardan and colleagues, 2019)."], "against_photoemission": "This very pair wasn't compared. In the check's Al₂O₃ on 4H-SiC, the insulator's conduction edge over the channel's valence edge is 0.82 eV below one group's measured value, and the barrier for holes is 0.71 eV above one group's measured value. This design may miss by another amount.", "quench_ps": 14.1, "partly_crystallised": false, "strongest_bragg_peak_of_the_cations": 0.26, "barriers_ev": {"electrons": 1.114, "holes": 2.798}, "r2scan_gap_at_one_k_point_ev": 2.971, "largest_force_left_ev_angstrom": 0.067, "structure_from_learned_potential": {"lattice_angstrom": [[9.228, 5.328, 0.0], [-9.228, 5.328, 0.0], [0.0, 0.0, 44.752]], "sites_fractional": [["Si", 0.9946, 0.4942, 0.6118], ["Si", 0.1665, 0.8347, 0.6134], ["Si", 0.0043, 0.0001, 0.6133], ["Si", 0.1667, 0.3321, 0.6113], ["Si", 0.3368, 0.6658, 0.6143], ["Si", 0.3332, 0.1667, 0.6107], ["Si", 0.5033, 0.5033, 0.6116], ["Si", 0.6688, 0.836, 0.6123], ["Si", 0.5009, 0.0, 0.6122], ["Si", 0.6612, 0.3331, 0.613], ["Si", 0.8372, 0.6657, 0.6134], ["Si", 0.8318, 0.1654, 0.6121], ["C", 0.1666, 0.6648, 0.6009], ["C", 0.3341, 0.9984, 0.5981], ["C", 0.1671, 0.1663, 0.5976], ["C", 0.3351, 0.5013, 0.5987], ["C", 0.5, 0.8331, 0.5986], ["C", 0.4992, 0.335, 0.5978], ["C", 0.6715, 0.6699, 0.5988], ["C", 0.8358, 0.001, 0.5991], ["C", 0.6661, 0.1678, 0.5988], ["C", 0.8305, 0.4973, 0.5985], ["C", 0.0008, 0.8321, 0.5985], ["C", 0.9979, 0.3313, 0.5977], ["Si", 0.1669, 0.6665, 0.5569], ["Si", 0.3332, 0.9992, 0.556], ["Si", 0.1666, 0.1664, 0.5559], ["Si", 0.3338, 0.5006, 0.5563], ["Si", 0.4996, 0.8331, 0.5563], ["Si", 0.4998, 0.3338, 0.5558], ["Si", 0.668, 0.6676, 0.5563], ["Si", 0.834, 0.0001, 0.5564], ["Si", 0.6666, 0.1671, 0.5562], ["Si", 0.8325, 0.4993, 0.5562], ["Si", 0.0, 0.8331, 0.5564], ["Si", 0.9992, 0.3327, 0.5558], ["C", 0.1667, 0.5, 0.5421], ["C", 0.3333, 0.8333, 0.5421], ["C", 0.1667, 1.0, 0.5421], ["C", 0.3333, 0.3333, 0.5421], ["C", 0.5, 0.6667, 0.5421], ["C", 0.5, 0.1667, 0.5421], ["C", 0.6667, 0.5, 0.5421], ["C", 0.8333, 0.8333, 0.5421], ["C", 0.6667, 1.0, 0.5421], ["C", 0.8333, 0.3333, 0.5421], ["C", 0.0, 0.6667, 0.5421], ["C", 0.0, 0.1667, 0.5421], ["Si", 0.1667, 0.5, 0.4998], ["Si", 0.3333, 0.8333, 0.4998], ["Si", 0.1667, 1.0, 0.4998], ["Si", 0.3333, 0.3333, 0.4998], ["Si", 0.5, 0.6667, 0.4998], ["Si", 0.5, 0.1667, 0.4998], ["Si", 0.6667, 0.5, 0.4998], ["Si", 0.8333, 0.8333, 0.4998], ["Si", 0.6667, 1.0, 0.4998], ["Si", 0.8333, 0.3333, 0.4998], ["Si", 0.0, 0.6667, 0.4998], ["Si", 0.0, 0.1667, 0.4998], ["C", 0.1667, 0.6667, 0.4857], ["C", 0.3333, 0.0, 0.4857], ["C", 0.1667, 0.1667, 0.4857], ["C", 0.3333, 0.5, 0.4857], ["C", 0.5, 0.8333, 0.4857], ["C", 0.5, 0.3333, 0.4857], ["C", 0.6667, 0.6667, 0.4857], ["C", 0.8333, 0.0, 0.4857], ["C", 0.6667, 0.1667, 0.4857], ["C", 0.8333, 0.5, 0.4857], ["C", 0.0, 0.8333, 0.4857], ["C", 0.0, 0.3333, 0.4857], ["Si", 0.1667, 0.6667, 0.4436], ["Si", 0.3333, 0.0, 0.4436], ["Si", 0.1667, 0.1667, 0.4436], ["Si", 0.3333, 0.5, 0.4436], ["Si", 0.5, 0.8333, 0.4436], ["Si", 0.5, 0.3333, 0.4436], ["Si", 0.6667, 0.6667, 0.4436], ["Si", 0.8333, 0.0, 0.4436], ["Si", 0.6667, 0.1667, 0.4436], ["Si", 0.8333, 0.5, 0.4436], ["Si", 0.0, 0.8333, 0.4436], ["Si", 0.0, 0.3333, 0.4436], ["C", 1.0, 0.5, 0.4296], ["C", 0.1667, 0.8333, 0.4296], ["C", 0.0, 0.0, 0.4296], ["C", 0.1667, 0.3333, 0.4296], ["C", 0.3333, 0.6667, 0.4296], ["C", 0.3333, 0.1667, 0.4296], ["C", 0.5, 0.5, 0.4296], ["C", 0.6667, 0.8333, 0.4296], ["C", 0.5, 1.0, 0.4296], ["C", 0.6667, 0.3333, 0.4296], ["C", 0.8333, 0.6667, 0.4296], ["C", 0.8333, 0.1667, 0.4296], ["Si", 1.0, 0.5, 0.3873], ["Si", 0.1667, 0.8333, 0.3873], ["Si", 0.0, 0.0, 0.3873], ["Si", 0.1667, 0.3333, 0.3873], ["Si", 0.3333, 0.6667, 0.3873], ["Si", 0.3333, 0.1667, 0.3873], ["Si", 0.5, 0.5, 0.3873], ["Si", 0.6667, 0.8333, 0.3873], ["Si", 0.5, 1.0, 0.3873], ["Si", 0.6667, 0.3333, 0.3873], ["Si", 0.8333, 0.6667, 0.3873], ["Si", 0.8333, 0.1667, 0.3873], ["C", 0.1667, 0.6667, 0.3732], ["C", 0.3333, 0.0, 0.3732], ["C", 0.1667, 0.1667, 0.3732], ["C", 0.3333, 0.5, 0.3732], ["C", 0.5, 0.8333, 0.3732], ["C", 0.5, 0.3333, 0.3732], ["C", 0.6667, 0.6667, 0.3732], ["C", 0.8333, 0.0, 0.3732], ["C", 0.6667, 0.1667, 0.3732], ["C", 0.8333, 0.5, 0.3732], ["C", 0.0, 0.8333, 0.3732], ["C", 0.0, 0.3333, 0.3732], ["H", 0.1667, 0.6667, 0.3493], ["H", 0.3333, 0.0, 0.3493], ["H", 0.1667, 0.1667, 0.3493], ["H", 0.3333, 0.5, 0.3493], ["H", 0.5, 0.8333, 0.3493], ["H", 0.5, 0.3333, 0.3493], ["H", 0.6667, 0.6667, 0.3493], ["H", 0.8333, 0.0, 0.3493], ["H", 0.6667, 0.1667, 0.3493], ["H", 0.8333, 0.5, 0.3493], ["H", 0.0, 0.8333, 0.3493], ["H", 0.0, 0.3333, 0.3493], ["Si", 0.0029, 0.5084, 0.9994], ["Si", 0.1716, 0.8469, 0.9996], ["Si", 0.9984, 0.005, 0.0011], ["Si", 0.172, 0.3498, 0.9991], ["Si", 0.3416, 0.6752, 0.9979], ["Si", 0.3371, 0.1769, 0.0008], ["Si", 0.502, 0.5071, 0.0014], ["Si", 0.6664, 0.842, 0.998], ["Si", 0.5021, 0.0097, 0.9998], ["Si", 0.6709, 0.3414, 0.0006], ["Si", 0.8385, 0.6731, 0.0007], ["Si", 0.8432, 0.1762, 0.9992], ["C", 0.1719, 0.6764, 0.0117], ["C", 0.3362, 0.009, 0.0143], ["C", 0.168, 0.1759, 0.0125], ["C", 0.3375, 0.5091, 0.0147], ["C", 0.5019, 0.8421, 0.0133], ["C", 0.5038, 0.3402, 0.0147], ["C", 0.6708, 0.6752, 0.0129], ["C", 0.8336, 0.0063, 0.0139], ["C", 0.6726, 0.1737, 0.0129], ["C", 0.8367, 0.5064, 0.0144], ["C", 0.0035, 0.8402, 0.0144], ["C", 0.0042, 0.3427, 0.014], ["Si", 0.1679, 0.6684, 0.0553], ["Si", 0.3336, 0.001, 0.0565], ["Si", 0.1669, 0.1687, 0.0558], ["Si", 0.3336, 0.5016, 0.0564], ["Si", 0.5002, 0.8346, 0.0557], ["Si", 0.5006, 0.3343, 0.0567], ["Si", 0.6674, 0.6686, 0.0559], ["Si", 0.8328, 0.0009, 0.0561], ["Si", 0.6679, 0.1675, 0.0559], ["Si", 0.8339, 0.5008, 0.0564], ["Si", 0.0007, 0.8342, 0.0565], ["Si", 0.0007, 0.3348, 0.0561], ["C", 0.1667, 0.5, 0.0702], ["C", 0.3333, 0.8333, 0.0702], ["C", 0.1667, 1.0, 0.0702], ["C", 0.3333, 0.3333, 0.0702], ["C", 0.5, 0.6667, 0.0702], ["C", 0.5, 0.1667, 0.0702], ["C", 0.6667, 0.5, 0.0702], ["C", 0.8333, 0.8333, 0.0702], ["C", 0.6667, 1.0, 0.0702], ["C", 0.8333, 0.3333, 0.0702], ["C", 0.0, 0.6667, 0.0702], ["C", 0.0, 0.1667, 0.0702], ["Si", 0.1667, 0.5, 0.1125], ["Si", 0.3333, 0.8333, 0.1125], ["Si", 0.1667, 1.0, 0.1125], ["Si", 0.3333, 0.3333, 0.1125], ["Si", 0.5, 0.6667, 0.1125], ["Si", 0.5, 0.1667, 0.1125], ["Si", 0.6667, 0.5, 0.1125], ["Si", 0.8333, 0.8333, 0.1125], ["Si", 0.6667, 1.0, 0.1125], ["Si", 0.8333, 0.3333, 0.1125], ["Si", 0.0, 0.6667, 0.1125], ["Si", 0.0, 0.1667, 0.1125], ["C", 0.1667, 0.6667, 0.1266], ["C", 0.3333, 0.0, 0.1266], ["C", 0.1667, 0.1667, 0.1266], ["C", 0.3333, 0.5, 0.1266], ["C", 0.5, 0.8333, 0.1266], ["C", 0.5, 0.3333, 0.1266], ["C", 0.6667, 0.6667, 0.1266], ["C", 0.8333, 0.0, 0.1266], ["C", 0.6667, 0.1667, 0.1266], ["C", 0.8333, 0.5, 0.1266], ["C", 0.0, 0.8333, 0.1266], ["C", 0.0, 0.3333, 0.1266], ["Si", 0.1667, 0.6667, 0.1688], ["Si", 0.3333, 0.0, 0.1688], ["Si", 0.1667, 0.1667, 0.1688], ["Si", 0.3333, 0.5, 0.1688], ["Si", 0.5, 0.8333, 0.1688], ["Si", 0.5, 0.3333, 0.1688], ["Si", 0.6667, 0.6667, 0.1688], ["Si", 0.8333, 0.0, 0.1688], ["Si", 0.6667, 0.1667, 0.1688], ["Si", 0.8333, 0.5, 0.1688], ["Si", 0.0, 0.8333, 0.1688], ["Si", 0.0, 0.3333, 0.1688], ["C", 1.0, 0.5, 0.1827], ["C", 0.1667, 0.8333, 0.1827], ["C", 0.0, 0.0, 0.1827], ["C", 0.1667, 0.3333, 0.1827], ["C", 0.3333, 0.6667, 0.1827], ["C", 0.3333, 0.1667, 0.1827], ["C", 0.5, 0.5, 0.1827], ["C", 0.6667, 0.8333, 0.1827], ["C", 0.5, 1.0, 0.1827], ["C", 0.6667, 0.3333, 0.1827], ["C", 0.8333, 0.6667, 0.1827], ["C", 0.8333, 0.1667, 0.1827], ["Si", 1.0, 0.5, 0.225], ["Si", 0.1667, 0.8333, 0.225], ["Si", 0.0, 0.0, 0.225], ["Si", 0.1667, 0.3333, 0.225], ["Si", 0.3333, 0.6667, 0.225], ["Si", 0.3333, 0.1667, 0.225], ["Si", 0.5, 0.5, 0.225], ["Si", 0.6667, 0.8333, 0.225], ["Si", 0.5, 1.0, 0.225], ["Si", 0.6667, 0.3333, 0.225], ["Si", 0.8333, 0.6667, 0.225], ["Si", 0.8333, 0.1667, 0.225], ["C", 0.1667, 0.6667, 0.2391], ["C", 0.3333, 0.0, 0.2391], ["C", 0.1667, 0.1667, 0.2391], ["C", 0.3333, 0.5, 0.2391], ["C", 0.5, 0.8333, 0.2391], ["C", 0.5, 0.3333, 0.2391], ["C", 0.6667, 0.6667, 0.2391], ["C", 0.8333, 0.0, 0.2391], ["C", 0.6667, 0.1667, 0.2391], ["C", 0.8333, 0.5, 0.2391], ["C", 0.0, 0.8333, 0.2391], ["C", 0.0, 0.3333, 0.2391], ["H", 0.1667, 0.6667, 0.2631], ["H", 0.3333, 0.0, 0.2631], ["H", 0.1667, 0.1667, 0.2631], ["H", 0.3333, 0.5, 0.2631], ["H", 0.5, 0.8333, 0.2631], ["H", 0.5, 0.3333, 0.2631], ["H", 0.6667, 0.6667, 0.2631], ["H", 0.8333, 0.0, 0.2631], ["H", 0.6667, 0.1667, 0.2631], ["H", 0.8333, 0.5, 0.2631], ["H", 0.0, 0.8333, 0.2631], ["H", 0.0, 0.3333, 0.2631], ["O", 0.1292, 0.7275, 0.7952], ["Y", 0.3005, 0.8051, 0.6886], ["Al", 0.9405, 0.0389, 0.7764], ["Al", 0.0138, 0.5915, 0.8206], ["O", 0.9817, 0.985, 0.9646], ["O", 0.3259, 0.0234, 0.6921], ["O", 0.2331, 0.1805, 0.878], ["O", 0.5188, 0.9494, 0.9095], ["Al", 0.3845, 0.4485, 0.8347], ["Al", 0.1415, 0.9965, 0.8896], ["O", 0.5201, 0.5243, 0.6482], ["O", 0.2986, 0.5094, 0.804], ["O", 0.0797, 0.2133, 0.8002], ["O", 0.6222, 0.1353, 0.6971], ["O", 0.6731, 0.4959, 0.921], ["Al", 0.6219, 0.5776, 0.8937], ["O", 0.9926, 0.5045, 0.9626], ["O", 0.3295, 0.0397, 0.8087], ["Al", 0.3987, 0.9423, 0.8822], ["O", 0.2603, 0.7678, 0.7373], ["Al", 0.3521, 0.0371, 0.9427], ["O", 0.5162, 0.6856, 0.7535], ["Al", 0.4711, 0.6639, 0.7926], ["O", 0.2705, 0.9626, 0.9066], ["O", 0.4932, 0.0268, 0.9632], ["O", 0.8312, 0.1675, 0.6498], ["Al", 0.9205, 0.572, 0.6746], ["O", 0.1293, 0.0697, 0.7047], ["O", 0.3256, 0.772, 0.8671], ["O", 0.5111, 0.4356, 0.8672], ["O", 0.0685, 0.8825, 0.8592], ["O", 0.5404, 0.6727, 0.9108], ["O", 0.6123, 0.999, 0.7524], ["Al", 0.1772, 0.0155, 0.6686], ["O", 0.7673, 0.4963, 0.6988], ["Al", 0.9488, 0.0288, 0.7171], ["O", 0.5268, 0.8274, 0.6973], ["Al", 0.1125, 0.3896, 0.7928], ["Al", 0.9625, 0.7029, 0.875], ["O", 0.1775, 0.3845, 0.963], ["Al", 0.8468, 0.5197, 0.9363], ["O", 0.0285, 0.9332, 0.7851], ["Al", 0.6031, 0.1522, 0.7362], ["O", 0.3578, 0.6727, 0.6514], ["O", 0.622, 0.1406, 0.8042], ["O", 0.8279, 0.8977, 0.745], ["Al", 0.331, 0.178, 0.7195], ["O", 0.0246, 0.0008, 0.649], ["Al", 0.0931, 0.6083, 0.7381], ["O", 0.6589, 0.8481, 0.9622], ["O", 0.8671, 0.1874, 0.9621], ["O", 0.0422, 0.3435, 0.701], ["Al", 0.212, 0.3355, 0.8953], ["O", 0.8721, 0.637, 0.8126], ["O", 0.0151, 0.1627, 0.7454], ["Al", 0.7614, 0.4877, 0.7387], ["Al", 0.5217, 0.688, 0.6705], ["Al", 0.432, 0.2528, 0.8829], ["O", 0.3616, 0.6714, 0.9619], ["Al", 0.694, 0.5544, 0.8308], ["O", 0.3344, 0.1554, 0.6471], ["Al", 0.0007, 0.8308, 0.9429], ["O", 0.0046, 0.9541, 0.9145], ["O", 0.8023, 0.004, 0.8008], ["O", 0.0413, 0.5945, 0.8594], ["O", 0.938, 0.6241, 0.7518], ["O", 0.1685, 0.8465, 0.6503], ["Al", 0.6054, 0.8519, 0.9244], ["Al", 0.512, 0.3605, 0.9425], ["Al", 0.0009, 0.3211, 0.6647], ["O", 0.2517, 0.4494, 0.8616], ["O", 0.9707, 0.6899, 0.9145], ["Al", 0.3634, 0.5323, 0.9399], ["O", 0.3721, 0.2834, 0.8236], ["Al", 0.9382, 0.066, 0.9323], ["O", 0.8448, 0.6473, 0.6497], ["O", 0.873, 0.3795, 0.9176], ["O", 0.5144, 0.0118, 0.6496], ["Al", 0.7597, 0.3219, 0.7954], ["O", 0.3688, 0.3849, 0.9179], ["O", 0.4257, 0.1207, 0.7457], ["O", 0.2003, 0.5111, 0.9123], ["O", 0.4788, 0.2962, 0.6955], ["O", 0.1188, 0.4635, 0.7552], ["O", 0.4633, 0.1247, 0.8618], ["Y", 0.1625, 0.0808, 0.8229], ["O", 0.7911, 0.0032, 0.7], ["Al", 0.9802, 0.7512, 0.7825], ["O", 0.6703, 0.3512, 0.9635], ["Al", 0.6516, 0.8695, 0.7309], ["O", 0.5609, 0.5918, 0.6989], ["Al", 0.6702, 0.0143, 0.6748], ["O", 0.1765, 0.8823, 0.9621], ["O", 0.8639, 0.676, 0.9639], ["Al", 0.4929, 0.5229, 0.7353], ["Y", 0.3457, 0.9064, 0.7759], ["O", 0.4876, 0.4927, 0.9649], ["O", 0.6594, 0.8428, 0.6491], ["O", 0.1502, 0.3309, 0.647], ["O", 0.6176, 0.4931, 0.7531], ["Al", 0.2113, 0.5938, 0.8756], ["Al", 0.0339, 0.3869, 0.9367], ["O", 0.9742, 0.4692, 0.6493], ["Al", 0.6017, 0.4632, 0.6779], ["O", 0.6349, 0.3295, 0.6497], ["Al", 0.4874, 0.1943, 0.8227], ["O", 0.7719, 0.0076, 0.9153], ["O", 0.9545, 0.4134, 0.8056], ["O", 0.5576, 0.598, 0.8189], ["O", 0.3535, 0.1856, 0.9637], ["O", 0.4899, 0.2116, 0.9178], ["O", 0.7412, 0.3201, 0.7548], ["O", 0.3148, 0.3553, 0.7321], ["O", 0.6593, 0.3768, 0.8192], ["O", 0.0679, 0.6285, 0.6987], ["Al", 0.1358, 0.3358, 0.7311], ["O", 0.7736, 0.6405, 0.8667], ["Al", 0.6442, 0.9932, 0.7933], ["Al", 0.4954, 0.1617, 0.6723], ["Y", 0.69, 0.1657, 0.9288], ["O", 0.0462, 0.2386, 0.9152], ["O", 0.4826, 0.831, 0.8004]]}, "structure_after_r2scan": {"lattice_angstrom": [[9.228, 5.328, 0.0], [-9.228, 5.328, 0.0], [0.0, 0.0, 44.752]], "sites_fractional": [["Si", 0.9928, 0.4891, 0.6118], ["Si", 0.1646, 0.8293, 0.6132], ["Si", 0.0028, 0.9958, 0.6133], ["Si", 0.1653, 0.3281, 0.6115], ["Si", 0.3349, 0.6608, 0.614], ["Si", 0.3313, 0.1617, 0.611], ["Si", 0.5015, 0.4979, 0.6114], ["Si", 0.6664, 0.8305, 0.6123], ["Si", 0.4992, 0.995, 0.6119], ["Si", 0.6592, 0.3277, 0.6129], ["Si", 0.8359, 0.6613, 0.6135], ["Si", 0.8301, 0.1604, 0.6122], ["C", 0.1648, 0.6602, 0.6008], ["C", 0.3325, 0.9943, 0.5981], ["C", 0.166, 0.1629, 0.5977], ["C", 0.3336, 0.4968, 0.5986], ["C", 0.4984, 0.8288, 0.5984], ["C", 0.4974, 0.3302, 0.5978], ["C", 0.6699, 0.6654, 0.5989], ["C", 0.8339, 0.9963, 0.5992], ["C", 0.6649, 0.1636, 0.5988], ["C", 0.829, 0.4931, 0.5986], ["C", 0.9991, 0.8282, 0.5985], ["C", 0.9966, 0.3271, 0.5977], ["Si", 0.1666, 0.6657, 0.5569], ["Si", 0.333, 0.9986, 0.5561], ["Si", 0.1665, 0.1659, 0.556], ["Si", 0.3335, 0.4997, 0.5563], ["Si", 0.4993, 0.8323, 0.5562], ["Si", 0.4994, 0.3329, 0.5559], ["Si", 0.668, 0.667, 0.5564], ["Si", 0.8337, 0.9993, 0.5565], ["Si", 0.6665, 0.1666, 0.5563], ["Si", 0.8322, 0.4986, 0.5563], ["Si", 0.9997, 0.8324, 0.5565], ["Si", 0.9989, 0.3319, 0.5559], ["C", 0.1667, 0.5, 0.5421], ["C", 0.3333, 0.8333, 0.5421], ["C", 0.1667, 1.0, 0.5421], ["C", 0.3333, 0.3333, 0.5421], ["C", 0.5, 0.6667, 0.5421], ["C", 0.5, 0.1667, 0.5421], ["C", 0.6667, 0.5, 0.5421], ["C", 0.8333, 0.8333, 0.5421], ["C", 0.6667, 1.0, 0.5421], ["C", 0.8333, 0.3333, 0.5421], ["C", 0.0, 0.6667, 0.5421], ["C", 0.0, 0.1667, 0.5421], ["Si", 0.1667, 0.5, 0.4998], ["Si", 0.3333, 0.8333, 0.4998], ["Si", 0.1667, 1.0, 0.4998], ["Si", 0.3333, 0.3333, 0.4998], ["Si", 0.5, 0.6667, 0.4998], ["Si", 0.5, 0.1667, 0.4998], ["Si", 0.6667, 0.5, 0.4998], ["Si", 0.8333, 0.8333, 0.4998], ["Si", 0.6667, 1.0, 0.4998], ["Si", 0.8333, 0.3333, 0.4998], ["Si", 0.0, 0.6667, 0.4998], ["Si", 0.0, 0.1667, 0.4998], ["C", 0.1667, 0.6667, 0.4857], ["C", 0.3333, 0.0, 0.4857], ["C", 0.1667, 0.1667, 0.4857], ["C", 0.3333, 0.5, 0.4857], ["C", 0.5, 0.8333, 0.4857], ["C", 0.5, 0.3333, 0.4857], ["C", 0.6667, 0.6667, 0.4857], ["C", 0.8333, 0.0, 0.4857], ["C", 0.6667, 0.1667, 0.4857], ["C", 0.8333, 0.5, 0.4857], ["C", 0.0, 0.8333, 0.4857], ["C", 0.0, 0.3333, 0.4857], ["Si", 0.1667, 0.6667, 0.4436], ["Si", 0.3333, 0.0, 0.4436], ["Si", 0.1667, 0.1667, 0.4436], ["Si", 0.3333, 0.5, 0.4436], ["Si", 0.5, 0.8333, 0.4436], ["Si", 0.5, 0.3333, 0.4436], ["Si", 0.6667, 0.6667, 0.4436], ["Si", 0.8333, 0.0, 0.4436], ["Si", 0.6667, 0.1667, 0.4436], ["Si", 0.8333, 0.5, 0.4436], ["Si", 0.0, 0.8333, 0.4436], ["Si", 0.0, 0.3333, 0.4436], ["C", 1.0, 0.5, 0.4296], ["C", 0.1667, 0.8333, 0.4296], ["C", 0.0, 0.0, 0.4296], ["C", 0.1667, 0.3333, 0.4296], ["C", 0.3333, 0.6667, 0.4296], ["C", 0.3333, 0.1667, 0.4296], ["C", 0.5, 0.5, 0.4296], ["C", 0.6667, 0.8333, 0.4296], ["C", 0.5, 1.0, 0.4296], ["C", 0.6667, 0.3333, 0.4296], ["C", 0.8333, 0.6667, 0.4296], ["C", 0.8333, 0.1667, 0.4296], ["Si", 1.0, 0.5, 0.3873], ["Si", 0.1667, 0.8333, 0.3873], ["Si", 0.0, 0.0, 0.3873], ["Si", 0.1667, 0.3333, 0.3873], ["Si", 0.3333, 0.6667, 0.3873], ["Si", 0.3333, 0.1667, 0.3873], ["Si", 0.5, 0.5, 0.3873], ["Si", 0.6667, 0.8333, 0.3873], ["Si", 0.5, 1.0, 0.3873], ["Si", 0.6667, 0.3333, 0.3873], ["Si", 0.8333, 0.6667, 0.3873], ["Si", 0.8333, 0.1667, 0.3873], ["C", 0.1667, 0.6667, 0.3732], ["C", 0.3333, 0.0, 0.3732], ["C", 0.1667, 0.1667, 0.3732], ["C", 0.3333, 0.5, 0.3732], ["C", 0.5, 0.8333, 0.3732], ["C", 0.5, 0.3333, 0.3732], ["C", 0.6667, 0.6667, 0.3732], ["C", 0.8333, 0.0, 0.3732], ["C", 0.6667, 0.1667, 0.3732], ["C", 0.8333, 0.5, 0.3732], ["C", 0.0, 0.8333, 0.3732], ["C", 0.0, 0.3333, 0.3732], ["H", 0.1667, 0.6667, 0.3493], ["H", 0.3333, 0.0, 0.3493], ["H", 0.1667, 0.1667, 0.3493], ["H", 0.3333, 0.5, 0.3493], ["H", 0.5, 0.8333, 0.3493], ["H", 0.5, 0.3333, 0.3493], ["H", 0.6667, 0.6667, 0.3493], ["H", 0.8333, 0.0, 0.3493], ["H", 0.6667, 0.1667, 0.3493], ["H", 0.8333, 0.5, 0.3493], ["H", 0.0, 0.8333, 0.3493], ["H", 0.0, 0.3333, 0.3493], ["Si", 0.9996, 0.5035, 0.9996], ["Si", 0.1686, 0.8422, 0.9998], ["Si", 0.9958, 0.0004, 0.0008], ["Si", 0.1676, 0.3429, 0.0005], ["Si", 0.3381, 0.6701, 0.9982], ["Si", 0.3346, 0.1725, 0.0008], ["Si", 0.499, 0.5022, 0.0016], ["Si", 0.6635, 0.8371, 0.9974], ["Si", 0.4991, 0.0051, 0.9999], ["Si", 0.6681, 0.3377, 0.0005], ["Si", 0.8357, 0.6687, 0.0007], ["Si", 0.8403, 0.1729, 0.9994], ["C", 0.169, 0.6723, 0.0118], ["C", 0.3336, 0.0049, 0.0145], ["C", 0.1655, 0.171, 0.0128], ["C", 0.3347, 0.5045, 0.0151], ["C", 0.4997, 0.8382, 0.0132], ["C", 0.5014, 0.3364, 0.0149], ["C", 0.6682, 0.6712, 0.0128], ["C", 0.8311, 0.0024, 0.0136], ["C", 0.6697, 0.1701, 0.0129], ["C", 0.8341, 0.5026, 0.0145], ["C", 0.0008, 0.8364, 0.0145], ["C", 0.0012, 0.3388, 0.0146], ["Si", 0.1674, 0.6677, 0.0553], ["Si", 0.3332, 0.0003, 0.0564], ["Si", 0.1663, 0.1675, 0.0559], ["Si", 0.3333, 0.5009, 0.0565], ["Si", 0.4999, 0.834, 0.0556], ["Si", 0.5003, 0.3336, 0.0566], ["Si", 0.667, 0.6679, 0.0557], ["Si", 0.8322, 0.0001, 0.0558], ["Si", 0.6675, 0.1669, 0.0558], ["Si", 0.8334, 0.5001, 0.0564], ["Si", 0.0001, 0.8336, 0.0564], ["Si", 0.0, 0.3342, 0.0564], ["C", 0.1667, 0.5, 0.0702], ["C", 0.3333, 0.8333, 0.0702], ["C", 0.1667, 1.0, 0.0702], ["C", 0.3333, 0.3333, 0.0702], ["C", 0.5, 0.6667, 0.0702], ["C", 0.5, 0.1667, 0.0702], ["C", 0.6667, 0.5, 0.0702], ["C", 0.8333, 0.8333, 0.0702], ["C", 0.6667, 1.0, 0.0702], ["C", 0.8333, 0.3333, 0.0702], ["C", 0.0, 0.6667, 0.0702], ["C", 0.0, 0.1667, 0.0702], ["Si", 0.1667, 0.5, 0.1125], ["Si", 0.3333, 0.8333, 0.1125], ["Si", 0.1667, 1.0, 0.1125], ["Si", 0.3333, 0.3333, 0.1125], ["Si", 0.5, 0.6667, 0.1125], ["Si", 0.5, 0.1667, 0.1125], ["Si", 0.6667, 0.5, 0.1125], ["Si", 0.8333, 0.8333, 0.1125], ["Si", 0.6667, 1.0, 0.1125], ["Si", 0.8333, 0.3333, 0.1125], ["Si", 0.0, 0.6667, 0.1125], ["Si", 0.0, 0.1667, 0.1125], ["C", 0.1667, 0.6667, 0.1266], ["C", 0.3333, 0.0, 0.1266], ["C", 0.1667, 0.1667, 0.1266], ["C", 0.3333, 0.5, 0.1266], ["C", 0.5, 0.8333, 0.1266], ["C", 0.5, 0.3333, 0.1266], ["C", 0.6667, 0.6667, 0.1266], ["C", 0.8333, 0.0, 0.1266], ["C", 0.6667, 0.1667, 0.1266], ["C", 0.8333, 0.5, 0.1266], ["C", 0.0, 0.8333, 0.1266], ["C", 0.0, 0.3333, 0.1266], ["Si", 0.1667, 0.6667, 0.1688], ["Si", 0.3333, 0.0, 0.1688], ["Si", 0.1667, 0.1667, 0.1688], ["Si", 0.3333, 0.5, 0.1688], ["Si", 0.5, 0.8333, 0.1688], ["Si", 0.5, 0.3333, 0.1688], ["Si", 0.6667, 0.6667, 0.1688], ["Si", 0.8333, 0.0, 0.1688], ["Si", 0.6667, 0.1667, 0.1688], ["Si", 0.8333, 0.5, 0.1688], ["Si", 0.0, 0.8333, 0.1688], ["Si", 0.0, 0.3333, 0.1688], ["C", 1.0, 0.5, 0.1827], ["C", 0.1667, 0.8333, 0.1827], ["C", 0.0, 0.0, 0.1827], ["C", 0.1667, 0.3333, 0.1827], ["C", 0.3333, 0.6667, 0.1827], ["C", 0.3333, 0.1667, 0.1827], ["C", 0.5, 0.5, 0.1827], ["C", 0.6667, 0.8333, 0.1827], ["C", 0.5, 1.0, 0.1827], ["C", 0.6667, 0.3333, 0.1827], ["C", 0.8333, 0.6667, 0.1827], ["C", 0.8333, 0.1667, 0.1827], ["Si", 1.0, 0.5, 0.225], ["Si", 0.1667, 0.8333, 0.225], ["Si", 0.0, 0.0, 0.225], ["Si", 0.1667, 0.3333, 0.225], ["Si", 0.3333, 0.6667, 0.225], ["Si", 0.3333, 0.1667, 0.225], ["Si", 0.5, 0.5, 0.225], ["Si", 0.6667, 0.8333, 0.225], ["Si", 0.5, 1.0, 0.225], ["Si", 0.6667, 0.3333, 0.225], ["Si", 0.8333, 0.6667, 0.225], ["Si", 0.8333, 0.1667, 0.225], ["C", 0.1667, 0.6667, 0.2391], ["C", 0.3333, 0.0, 0.2391], ["C", 0.1667, 0.1667, 0.2391], ["C", 0.3333, 0.5, 0.2391], ["C", 0.5, 0.8333, 0.2391], ["C", 0.5, 0.3333, 0.2391], ["C", 0.6667, 0.6667, 0.2391], ["C", 0.8333, 0.0, 0.2391], ["C", 0.6667, 0.1667, 0.2391], ["C", 0.8333, 0.5, 0.2391], ["C", 0.0, 0.8333, 0.2391], ["C", 0.0, 0.3333, 0.2391], ["H", 0.1667, 0.6667, 0.2631], ["H", 0.3333, 0.0, 0.2631], ["H", 0.1667, 0.1667, 0.2631], ["H", 0.3333, 0.5, 0.2631], ["H", 0.5, 0.8333, 0.2631], ["H", 0.5, 0.3333, 0.2631], ["H", 0.6667, 0.6667, 0.2631], ["H", 0.8333, 0.0, 0.2631], ["H", 0.6667, 0.1667, 0.2631], ["H", 0.8333, 0.5, 0.2631], ["H", 0.0, 0.8333, 0.2631], ["H", 0.0, 0.3333, 0.2631], ["O", 0.1219, 0.7003, 0.7951], ["Y", 0.2947, 0.7891, 0.6884], ["Al", 0.9321, 0.0088, 0.7755], ["Al", 0.0062, 0.5632, 0.8202], ["O", 0.9797, 0.9785, 0.9644], ["O", 0.3226, 0.0088, 0.6918], ["O", 0.2281, 0.1626, 0.8797], ["O", 0.5157, 0.9345, 0.9095], ["Al", 0.3773, 0.4224, 0.8356], ["Al", 0.1356, 0.9769, 0.8897], ["O", 0.5178, 0.5145, 0.6481], ["O", 0.2896, 0.4793, 0.8044], ["O", 0.0698, 0.1828, 0.7994], ["O", 0.6172, 0.1166, 0.6973], ["O", 0.6678, 0.4841, 0.9206], ["Al", 0.6241, 0.5651, 0.8918], ["O", 0.9855, 0.4933, 0.9629], ["O", 0.323, 0.0138, 0.8079], ["Al", 0.3915, 0.9216, 0.8829], ["O", 0.2547, 0.7388, 0.7368], ["Al", 0.3478, 0.0302, 0.9428], ["O", 0.508, 0.6584, 0.7537], ["Al", 0.462, 0.6343, 0.7927], ["O", 0.2658, 0.947, 0.9073], ["O", 0.4883, 0.02, 0.9633], ["O", 0.8287, 0.1586, 0.6499], ["Al", 0.9145, 0.5604, 0.6743], ["O", 0.1221, 0.0469, 0.7047], ["O", 0.3146, 0.751, 0.8684], ["O", 0.5034, 0.4145, 0.8677], ["O", 0.064, 0.8608, 0.8595], ["O", 0.5649, 0.6789, 0.9053], ["O", 0.6037, 0.9716, 0.7525], ["Al", 0.1737, 0.0028, 0.6681], ["O", 0.7615, 0.4797, 0.6984], ["Al", 0.9398, 0.0027, 0.7163], ["O", 0.5186, 0.8066, 0.6976], ["Al", 0.1042, 0.3606, 0.7927], ["Al", 0.9586, 0.6795, 0.8748], ["O", 0.1682, 0.371, 0.9641], ["Al", 0.8372, 0.504, 0.9368], ["O", 0.0215, 0.9037, 0.7839], ["Al", 0.595, 0.1251, 0.7363], ["O", 0.3544, 0.6628, 0.6511], ["O", 0.617, 0.1119, 0.8045], ["O", 0.8192, 0.8691, 0.7436], ["Al", 0.3267, 0.1558, 0.7197], ["O", 0.0233, 0.9951, 0.649], ["Al", 0.0866, 0.5793, 0.7367], ["O", 0.6533, 0.8388, 0.9616], ["O", 0.8648, 0.1871, 0.9625], ["O", 0.0377, 0.3296, 0.7013], ["Al", 0.2078, 0.3189, 0.896], ["O", 0.8632, 0.6055, 0.811], ["O", 0.004, 0.1357, 0.7447], ["Al", 0.7539, 0.461, 0.7382], ["Al", 0.5162, 0.6728, 0.6704], ["Al", 0.426, 0.2308, 0.8816], ["O", 0.3528, 0.6584, 0.9623], ["Al", 0.6879, 0.5267, 0.8295], ["O", 0.3313, 0.1458, 0.6474], ["Al", 0.9974, 0.815, 0.9425], ["O", 0.9972, 0.9353, 0.9142], ["O", 0.7919, 0.9668, 0.7998], ["O", 0.034, 0.5696, 0.8592], ["O", 0.9321, 0.5938, 0.7511], ["O", 0.1649, 0.837, 0.6501], ["Al", 0.6091, 0.8408, 0.9226], ["Al", 0.5052, 0.3536, 0.9417], ["Al", 0.9979, 0.3119, 0.6648], ["O", 0.2456, 0.4303, 0.8624], ["O", 0.9652, 0.6727, 0.9145], ["Al", 0.3349, 0.5043, 0.9432], ["O", 0.3616, 0.2538, 0.8253], ["Al", 0.9367, 0.0508, 0.9315], ["O", 0.8438, 0.6415, 0.6499], ["O", 0.8638, 0.3644, 0.9178], ["O", 0.5121, 0.0027, 0.6493], ["Al", 0.7517, 0.2934, 0.7953], ["O", 0.3615, 0.3788, 0.9193], ["O", 0.4183, 0.0942, 0.7457], ["O", 0.1894, 0.4944, 0.9135], ["O", 0.4753, 0.2792, 0.696], ["O", 0.1121, 0.4364, 0.7554], ["O", 0.4552, 0.0995, 0.8618], ["Y", 0.1533, 0.0506, 0.8221], ["O", 0.7838, 0.9831, 0.6997], ["Al", 0.973, 0.7213, 0.7815], ["O", 0.6666, 0.347, 0.9636], ["Al", 0.643, 0.8439, 0.7305], ["O", 0.5523, 0.5724, 0.699], ["Al", 0.6671, 0.9996, 0.6743], ["O", 0.1723, 0.8745, 0.9624], ["O", 0.86, 0.6673, 0.964], ["Al", 0.4856, 0.4977, 0.7352], ["Y", 0.3379, 0.8762, 0.7759], ["O", 0.4797, 0.4833, 0.9652], ["O", 0.6536, 0.8328, 0.6492], ["O", 0.1486, 0.3264, 0.6471], ["O", 0.6109, 0.4674, 0.7526], ["Al", 0.2034, 0.5725, 0.8764], ["Al", 0.019, 0.3673, 0.9376], ["O", 0.9689, 0.4587, 0.6492], ["Al", 0.5945, 0.4456, 0.6777], ["O", 0.6299, 0.3187, 0.6497], ["Al", 0.479, 0.1659, 0.8226], ["O", 0.7722, 0.0029, 0.9155], ["O", 0.946, 0.3839, 0.8057], ["O", 0.5497, 0.5684, 0.8185], ["O", 0.3499, 0.1788, 0.9638], ["O", 0.4818, 0.2, 0.9176], ["O", 0.7323, 0.2927, 0.7547], ["O", 0.3066, 0.3288, 0.7324], ["O", 0.649, 0.3469, 0.8189], ["O", 0.0621, 0.6138, 0.6981], ["Al", 0.1273, 0.309, 0.7309], ["O", 0.7716, 0.6126, 0.865], ["Al", 0.636, 0.9627, 0.7935], ["Al", 0.4927, 0.1473, 0.6723], ["Y", 0.6829, 0.1505, 0.9289], ["O", 0.0434, 0.2246, 0.916], ["O", 0.4735, 0.8012, 0.8007]]}, "definitions": "The barrier for holes is the channel's valence edge less the insulator's, and that for electrons is the insulator's conduction edge less the channel's. By our own rule, the glass's valence edge passes over one filled level for every 20 anions, which in oxides usually puts it 0.2 to 0.7 eV under the highest, and with nitrogen can put it further. Its conduction edge passes over up to as many empty levels that are spread over fewer than ten atoms.", "run_times": ["r²SCAN and HSE06 on the channel's crystal (8 atoms): 8 s on 16 vCPUs (Intel Xeon).", "melt, quench and vibrations of the glass with PET-MAD, 6 runs (120 atoms): 1,290 to 1,602 s each on 4 vCPUs (Intel Xeon).", "r²SCAN relaxation of the glass in the DFT code, 6 runs (120 atoms): 128 to 296 s each on 16 vCPUs (AMD EPYC, Intel Xeon).", "levels of the glass in the DFT code, once with HSE06 and twice with dielectric-dependent PBE0, 6 runs (120 atoms): 147 to 430 s each on 16 vCPUs (AMD EPYC, Intel Xeon).", "melt and quench of the insulator on the channel with PET-MAD, 10 runs (290 atoms): 771 to 1,997 s each on 16 vCPUs (AMD EPYC, Intel Xeon).", "r²SCAN relaxation of the stack in the DFT code, 10 runs (386 atoms): 148 to 432 s each on 16 vCPUs (AMD EPYC, Intel Xeon)."]}